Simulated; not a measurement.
{"formula": "ZrFePt2", "space_group": "P4/mmm", "property": "Bader charges", "method": {"name": "r²SCAN, with Bader's analysis of the density", "program": "our DFT code", "known_error": "In our tests on over 100 crystals, our DFT code's and VASP's mean charges of an element differed by 0.01 e in the median, and by about 0.3 e at most, in perchlorates, where our DFT code's match a calculation with all the electrons."}, "notes": ["A Bader charge is not an oxidation state: in a salt it's usually smaller, and in an alloy it also counts how the atoms share the space.", "Our own script averages the atoms' charges, and gives any maximum of the density on a bond between two like atoms of a non-metal or metalloid to those atoms.", "Electrons between the atoms, as in an electride, count as an atom's unless the density has a maximum there.", "The values leave out spin–orbit coupling.", "The remaining notes are on the crystal's structure and ground state.", "r²SCAN puts the magnetic metals Cr, Fe and Co too low in energy beside many of their compounds, so one that has been made can seem unstable, most of all where that element is among its competing phases.", "r²SCAN can give a metal moments that are too large, or that the real one lacks, and can choose the wrong order."], "values": {"mean_charges_e": {"Zr": 1.78, "Fe": 0.33, "Pt": -1.05}, "mean_basin_volumes_Å3": {"Zr": 11.9, "Fe": 11.9, "Pt": 19.4}}, "structure": {"cell": {"a": 3.97, "c": 3.977}, "sites": [["Zr", "1a", 0, 0, 0], ["Fe", "1c", 0.5, 0.5, 0], ["Pt", "2e", 0, 0.5, 0.5]], "relaxed_in": "r²SCAN", "starting_structure": "a calculated one from the Alexandria database"}, "ground_state": {"method": "r²SCAN", "program": "our DFT code", "energy_above_hull_meV_per_atom": 95, "magnetic_order": "ferromagnetic"}, "run_times": {"this_property": ["Our DFT code, r²SCAN single point with Bader charges (4 atoms, 3,380 k-points, spin-polarised): 79 s on 4 vCPUs (AMD EPYC)."]}}